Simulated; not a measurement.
{"formula": "Mg4Rh2AgAu", "space_group": "R-3m", "property": "relaxed structure and formation energy", "method": {"name": "r²SCAN", "program": "dft", "known_error": "On alloys and other crystals with few anions or none in our tests, it missed measured formation enthalpies by 0.05 eV per atom and volumes by 1.5% on average. Its competing phases and elements may have used any of our builds. Put on one zero, their energies agreed within 0.13 meV per atom in nine of ten, but about one magnetic run in fifty ended in another state."}, "notes": ["A learned potential took the relaxation's first steps, and DFT finished it. No distortion of lower symmetry was looked for, except any that an order of spins or orbitals brings, so the crystal may be unstable against one.", "The values with spin–orbit coupling rest on a further run, with no atom moved. All the others leave it out.", "The hull is built from a list of measured and predicted phases of these elements, in the same method. Most of those were relaxed by a learned potential and then loosely by DFT, which in a few left the potential's cell as it was.", "In our tests the cohesive energies of 22 transition metals missed by 0.4 eV per atom on average, and a compound carries its elements' errors in proportion.", "The states at the Fermi level are averaged over about 0.1 eV.", "A label such as Mg1 counts that element's sites, in the structure's order.", "The formation energy is relative to hcp Mg, fcc Rh, fcc Ag and fcc Au.", "Our list of phases has no other structure of this formula, so none was compared."], "caution": "Some of these results are doubtful; see the notes after them.", "structure": {"cell": {"a": 4.483, "c": 21.971}, "sites": [["Mg", "6c", 0, 0, 0.1254], ["Mg", "6c", 0, 0, 0.3754], ["Rh", "6c", 0, 0, 0.2501], ["Ag", "3a", 0, 0, 0], ["Au", "3b", 0, 0, 0.5]], "relaxed_in": "r²SCAN", "before_relaxation": {"source": "a calculated one from the Alexandria database", "space_group": "R-3m", "cell": {"a": 4.528, "c": 22.185}, "sites": [["Mg", "6c", 0, 0, 0.1255], ["Mg", "6c", 0, 0, 0.3752], ["Rh", "6c", 0, 0, 0.2502], ["Ag", "3a", 0, 0, 0], ["Au", "3b", 0, 0, 0.5]]}}, "values": {"formation_energy_eV_per_atom": -0.46, "energy_above_hull_meV_per_atom": 28, "cohesive_energy_eV_per_atom": 3.46, "band_gap_eV": 0.0, "states_at_fermi_level_per_eV_per_atom": 0.43, "unenhanced_sommerfeld_coefficient_mJ_per_K2_per_mol_of_atoms": 1.01, "density_g_per_cm3": 7.92, "volume_Å3_per_atom": 15.94, "magnetic_order": "none", "formation_energy_with_spin_orbit_eV_per_atom": -0.464, "band_gap_with_spin_orbit_eV": 0.0, "states_at_fermi_level_with_spin_orbit_per_eV_per_atom": 0.43, "dimensions_of_bonding": 3, "is_polar": false, "nearest_neighbours_Å": {"Mg–Au": 2.74, "Mg–Rh": 2.74, "Mg–Ag": 2.75}, "neighbours": {"Mg1": "4 Rh (1 at 2.74 and 3 at 2.75 Å), 3 Au at 2.74 Å, 1 Ag at 2.76 Å and 6 Mg (3 at 3.16 and 3 at 3.17 Å)", "Mg2": "1 Au at 2.74 Å, 4 Rh (3 at 2.74 and 1 at 2.75 Å), 3 Ag at 2.75 Å and 6 Mg (3 at 3.17 and 3 at 3.18 Å)", "Rh": "8 Mg (4 at 2.74 and 4 at 2.75 Å), 3 Ag at 3.17 Å and 3 Au at 3.17 Å", "Ag": "8 Mg (6 at 2.75 and 2 at 2.76 Å) and 6 Rh at 3.17 Å", "Au": "8 Mg at 2.74 Å and 6 Rh at 3.17 Å"}, "lowest_mixture_of_other_formulas": [{"formula": "Mg3Rh2Ag", "space_group": "Cmmm", "share_of_atoms": 0.375, "formation_energy_eV_per_atom": -0.437, "structure_is_from": "Alexandria"}, {"formula": "Mg3Rh2Au", "space_group": "Cmmm", "share_of_atoms": 0.375, "formation_energy_eV_per_atom": -0.576, "structure_is_from": "Alexandria"}, {"formula": "Mg2AgAu", "space_group": "Fm-3m", "share_of_atoms": 0.25, "formation_energy_eV_per_atom": -0.433, "structure_is_from": "the Materials Project"}], "energy_above_that_mixture_meV_per_atom": 28}, "notes_on_the_results": {"notes": ["In a separate calculation of its elastic constants at 0 K, a strain lowered the structure's energy, so it came out mechanically unstable. These values are for it undistorted.", "No lower state came from starting with parallel or opposed spins."]}, "run_times": {"relaxation_and_ground_state": ["The learned potential PET-MAD, first guess at the structure, which DFT may not use (8 atoms): 15 s on 4 vCPUs (AMD EPYC).", "r²SCAN single point, 9 runs: from 8 s (8 atoms, 256 k-points, light settings) to 27 s (16 atoms, 128 k-points, spin-polarised, light settings) on 4 vCPUs (AMD EPYC), summing to 2.3 min.", "r²SCAN single point, 2 runs (16 atoms, 128 k-points, spin-polarised, light settings): 10 to 13 s each on 16 vCPUs (AMD EPYC).", "r²SCAN relaxation (8 atoms, 338 k-points, 5 steps): 17 s on 4 vCPUs (AMD EPYC).", "r²SCAN relaxation (8 atoms, 864 k-points, 4 steps): 10 s on 16 vCPUs (AMD EPYC).", "r²SCAN single point with band energies (8 atoms, 392 k-points, bands at 180 k-points): 9 s on 16 vCPUs (AMD EPYC).", "r²SCAN single point with density of states (8 atoms, 196 k-points, 1,568-point k-mesh for the density of states): 14 s on 4 vCPUs (AMD EPYC).", "r²SCAN+SOC single point with density of states (8 atoms, 196 k-points, 1,568-point k-mesh for the density of states): 19 s on 16 vCPUs (AMD EPYC).", "Together these used 28 vCPU-minutes."]}}